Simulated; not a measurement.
{"formula": "Gd2H2ICl3", "space_group": "P3m1", "property": "altermagnetism and spin splitting", "method": {"name": "r²SCAN+rVV10", "program": "dft", "known_error": "Its classing of a given order agreed with a second analysis for all 137 antiferromagnets in our tests, so it is as sure as the calculated order and structure."}, "notes": ["These values belong to the calculated collinear order, which may well not be the real one, and another order would have others.", "The values leave out spin–orbit coupling.", "The remaining notes are on the crystal's structure and ground state.", "The gap of a halide in r²SCAN+rVV10 is typically 25 to 35% too narrow, by our tests.", "With spin–orbit coupling a gap in r²SCAN+rVV10 is usually too narrow, so it needn't be nearer the real one than the gap without.", "r²SCAN+rVV10 can choose the wrong magnetic order, or give one to a crystal that really has none."], "structure": {"cell": {"a": 3.849, "c": 13.543}, "sites": [["Gd", "1a", 0, 0, 0], ["Gd", "1a", 0, 0, 0.4702], ["H", "1b", "1/3", "2/3", 0.4705], ["H", "1c", "2/3", "1/3", 0.9957], ["I", "1b", "1/3", "2/3", 0.8384], ["Cl", "1b", "1/3", "2/3", 0.1267], ["Cl", "1c", "2/3", "1/3", 0.3422], ["Cl", "1c", "2/3", "1/3", 0.5987]], "relaxed_in": "r²SCAN+rVV10", "starting_structure": "a calculated one from the Open Quantum Materials Database"}, "values": {"is_altermagnet": false, "largest_spin_moment_within_a_sphere_μB": 6.85}, "ground_state": {"method": "r²SCAN+rVV10", "program": "dft", "energy_above_hull_meV_per_atom": 10, "magnetic_order": "antiferromagnetic"}, "notes_on_the_results": {"notes": ["In the calculated order, spins are opposed in 2/3 of the Gd1–Gd1 pairs at 3.85 Å and in 2/3 of the Gd2–Gd2 pairs at 3.85 Å. An element's sites are numbered as they come in the structure. The real crystal's pattern can be another.", "It isn't an altermagnet, since a translation takes one spin's atoms to the other's, which makes the two spins' bands the same at every k-point. None of the orders that were searched is one."]}}